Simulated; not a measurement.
{"formula": "LaZnSbO", "space_group": "P4/nmm", "property": "surface energy and band edges", "of": {"face": "(1 0 1)", "termination": "La, with ZnO at 0.47 Å beneath it as cut"}, "method": {"name": "r²SCAN on a slab, with HSE06 for the band edges that are marked so", "program": "dft", "known_error": "In our tests on ten faces, ionisation energies were on average 0.4 eV off in HSE06 and 0.8 in r²SCAN, and up to 1.1 and 1.7 too low (MgO), and seven faces' affinities 0.3 and 0.4 eV off on average, and up to 0.9 and 1.2; the surface energy is untested."}, "notes": ["The band edges are the crystal's own, and leave out the face's states in the gap.", "The La–La and Zn–Zn pairs were taken for bonds by their distances alone. Here those atoms are at most weakly bonded to each other, so those pairs are better read as contacts.", "The slab is bare and stoichiometric. A learned potential (PET-OMat) chose its cut and starting positions, from which r²SCAN relaxed it, with its middle held. A reconstruction may have been missed.", "The remaining notes are on the crystal's structure and ground state.", "With spin–orbit coupling a gap in r²SCAN is usually too narrow, so it needn't be nearer the real one than the gap without."], "caution": "Some of these results are doubtful; see the notes after them.", "structure": {"origin_choice": 2, "cell": {"a": 4.228, "c": 9.602}, "sites": [["La", "2c", 0.25, 0.25, 0.3796], ["Zn", "2a", 0.75, 0.25, 0], ["Sb", "2c", 0.25, 0.25, 0.8226], ["O", "2b", 0.75, 0.25, 0.5]], "relaxed_in": "r²SCAN", "starting_structure": "a calculated one from the Materials Project", "slab": {"atoms": 40, "thickness_A": 19.3, "surface_cell": {"a": 4.23, "b": 10.49, "gamma": 90.0}}}, "values": {"surface_energy_J_per_m2": 0.68, "ionisation_energy_eV": 2.78, "electron_affinity_eV": 2.57, "ionisation_energy_hse06_eV": 2.89, "electron_affinity_hse06_eV": 2.31, "gap_at_face_eV": 0.03, "filled_surface_states_above_valence_top_eV": 0.17, "tensile_surface_stress_averaged_over_directions_N_per_m": 0.2, "outer_atoms_move_out_from_slab_middle_A": {"La": -0.3}}, "ground_state": {"method": "r²SCAN", "program": "dft", "energy_above_hull_meV_per_atom": 0, "magnetic_order": "none"}, "notes_on_the_results": {"notes": ["The cut breaks 9.0 La–Sb (3.56 Å), 4.5 La–La (3.78 Å), 4.5 La–O (2.41 Å), 4.5 Zn–Sb (2.71 Å) and 4.5 Zn–Zn (2.99 Å) bonds per nm², for the two new faces together.", "The values leave out spin–orbit coupling, which takes the crystal's gap from 0.20 to 0.00 eV, and can move both band edges. If it inverts the bands, the real face may have states that cross the gap.", "Another cut of this face gives 0.71 J/m².", "The remaining notes are on the crystal's structure and ground state.", "In r²SCAN, a gap as narrow as this crystal's is often half the real one, or less."]}, "run_times": {"this_property": ["The learned potential PET-OMat, first guess at the structure, which DFT may not use (8 atoms): 13 s on 4 vCPUs (AMD EPYC).", "The learned potential PET-OMat, screening and relaxations of candidate slabs, 3 runs (at most 128 atoms): from 22 s (1 face) to 2.1 min (12 faces) on 16 vCPUs (Intel Xeon), summing to 3.4 min.", "r²SCAN relaxation in a fixed cell, 8 runs (cell with vacuum): from 26 s (24 atoms, 18 k-points, 6 steps) to 60 s (48 atoms, 12 k-points, 7 steps) on 16 vCPUs (AMD EPYC), summing to 5.4 min.", "r²SCAN single point, 8 runs (21 k-points, cell with vacuum): from 11 s (24 atoms) to 33 s (40 atoms) on 16 vCPUs (AMD EPYC), summing to 2.9 min.", "r²SCAN single point, 7 runs: from 16 s (8 atoms, 168 k-points) to 49 s (32 atoms, 8 k-points, cell with vacuum) on 4 vCPUs (AMD EPYC), summing to 3.5 min.", "r²SCAN single point with band energies, 4 runs (21 k-points, bands at 21 k-points, cell with vacuum): from 49 s (40 atoms) to 92 s (48 atoms) on 16 vCPUs (AMD EPYC), summing to 4.3 min.", "r²SCAN single point with band energies (8 atoms, 147 k-points, bands at 1 k-point): 10 s on 4 vCPUs (AMD EPYC).", "HSE06 single point (8 atoms, 147 k-points): 16 s on 16 vCPUs (AMD EPYC).", "HSE06 single point with band energies, 6 runs (8 atoms, 147 k-points): from 30 s to 55 s (both of those: bands at 9 k-points) on 16 vCPUs (AMD EPYC), summing to 3.7 min.", "HSE06 single point, 4 runs (8 k-points, cell with vacuum): from 13 min (24 atoms) to 2.0 h (32 atoms) on 16 vCPUs (AMD EPYC), summing to 3.7 h.", "Together these used 64 vCPU-hours.", "These runs were for 4 cuts of its faces together."]}}